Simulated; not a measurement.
{"formula": "Nb3S4", "space_group": "P6_3/m", "property": "optical response and colour of a metal", "method": {"name": "r²SCAN", "program": "dft", "known_error": "In our tests on 21 metals, its reflectance near 633 nm missed the measured one by 4 percentage points in the median, but by 19 to 28 in copper, TiN and AuAl₂, and in an earlier test by 38 in VN."}, "notes": ["The spectrum is that of independent particles, without local fields or spin–orbit coupling. The free electrons' damping isn't calculated, but taken as 0.1 eV. The transitions between bands are smeared by 0.1 eV, and their lifetimes, which would smooth peaks and dips, are left out.", "A reflectance is a flat surface's at normal incidence, and the colour is that of its mirror reflection in daylight. They and ε are means over polarisations. The film is free-standing and has that mean ε, and the sunlight is AM1.5G. The sphere is far smaller than the wavelength, and a value for a range is a mean over photon energy. The dip is the lowest clear local minimum from 390 to 750 nm, and its place is only rough.", "The lowest plasmon is taken as the first energy at which ε₁ rises through zero with an ε₂ under 2, or under 5 if that zero is sharp. The strongest peak of energy loss can lie far higher. Over 8 eV ε₁ often grazes zero, so the plasmon can be many eV wide, and another zero could have counted. Its energy hasn't been tested against measurement."], "values": {"unscreened_plasma_energy_of_free_electrons_eV": 1.72, "least_unscreened_plasma_energy_over_polarisations_eV": 0.87, "polarisation_of_plasmon_and_onset": "along c", "lowest_plasmon_eV": 21.92, "interband_onset_eV": null, "reflectance_percent": {"450 nm": 42, "550 nm": 43, "633 nm": 39, "650 nm": 39}, "permittivity_at_633_nm": {"ε1": 9.8, "ε2": 10}, "dip_in_reflectance": {"wavelength_nm": 620, "reflectance_percent": 39}, "interband_ε2": {"0.5 eV": 20, "0.75 eV": 6.6, "1 eV": 4.4, "1.25 eV": 16, "1.5 eV": 18, "2 eV": 11, "3 eV": 9.1, "5 eV": 9.5}, "colour_CIELAB": {"L*": 71, "a*": -4, "b*": 0, "C*": 4}, "sunlight_absorbed_by_an_opaque_piece_percent": 58, "daylight_through_a_10_nm_film_percent": 31, "width_of_hyperbolic_range_eV": 0.0, "absorption_of_a_small_sphere_in_water_um2_per_um3": {"400 to 700 nm": 14, "700 to 1350 nm": 4.3}, "mean_interband_ε2_from_800_to_2500_nm": 12}, "structure": {"cell": {"a": 9.648, "c": 3.385}, "sites": [["Nb", "6h", 0.4852, 0.1117, 0.25], ["S", "2c", "1/3", "2/3", 0.25], ["S", "6h", 0.3461, 0.2882, 0.25]], "relaxed_in": "r²SCAN", "starting_structure": "a calculated one from the Materials Project"}, "ground_state": {"method": "r²SCAN", "program": "dft", "energy_above_hull_meV_per_atom": 0, "magnetic_order": "none"}, "notes_on_the_results": {"notes": ["The free electrons' plasma energy is 1.72 eV (0.9 across c and 2.7 along c). The plasmon is given for light polarised along c, where the crystal conducts best. That polarisation's ε₁ first rises through zero at 0.85 eV, but with an ε₂ of 5.6 that is too damped to count as a plasmon. The lowest zero that is sharp, or has little loss, is the plasmon at 21.92 eV.", "Up to 8 eV, the mean ε₂ of the transitions between bands has local peaks of 19 at 1.4 eV, 15 at 2.3 eV and 9.7 at 5.5 eV. For light polarised along c, the ε₂ of the transitions between bands is already over 1 at 0.3 eV, the lowest energy that is looked at, so no onset is given. A clear window, in which it stays under 1 just above the plasmon, is looked for only where the plasmon lies under 5 eV.", "At 633 nm, depending on the polarisation, it reflects 40% across c and 37% along c, a contrast of 3 points.", "Between 0.5 and 5 eV, a small sphere of it in water absorbs with its most prominent peak at 3.32 eV, where its cross-section for each volume is 30 μm² per μm³ and ε is 2.0 + 7.0i for the polarisation that absorbs most. The sphere's plasmon needs ε₁ near −3.5 and a small ε₂.", "From 6.10 eV to 7.33 eV, ε₁ is negative for one polarisation and positive for another, and that is the widest of several such stretches. But to count as hyperbolic it has to be larger in size than ε₂ in both, and no such range is 0.05 eV wide. Within that stretch it comes nearest at 6.63 eV, where ε is 1.1 + 9.1i across c and −0.86 + 7.3i along c."]}, "run_times": {"this_property": ["r²SCAN single point with independent-particle optics (14 atoms, 325 k-points, 109 empty bands): 78 min on 4 vCPUs (AMD EPYC)."]}}